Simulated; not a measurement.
{"formula": "Mg2AuGa2", "space_group": "C2/m", "property": "relaxed structure and formation energy", "method": {"name": "r²SCAN", "program": "our DFT code", "known_error": "On alloys and other crystals with few anions or none in our tests, it missed measured formation enthalpies by 0.05 eV per atom and volumes by 1.5% on average. Its competing phases and elements may have used any of our builds. Put on one zero, their energies agreed within 0.13 meV per atom in nine of ten, but about one magnetic run in fifty ended in another state."}, "notes": ["A learned potential took the relaxation's first steps, and DFT finished it. No distortion of lower symmetry was looked for, except any that an order of spins or orbitals brings, so the crystal may be unstable against one.", "The values with spin–orbit coupling rest on a further run, with no atom moved. All the others leave it out. In our tests on six compounds, our DFT code and VASP differed by 0.01 eV per atom on average in the coupling's effect on the formation energy.", "The hull is built from a list of measured and predicted phases of these elements, in the same method. Most of those were relaxed by a learned potential and then loosely by DFT, which in a few left the potential's cell as it was.", "In our tests the cohesive energies of 22 transition metals missed by 0.4 eV per atom on average, and a compound carries its elements' errors in proportion.", "The states at the Fermi level are averaged over about 0.1 eV.", "A label such as Mg1 counts that element's sites, in the structure's order.", "The formation energy is relative to hcp Mg, fcc Au and α-Ga.", "Our list of phases has no other structure of this formula, so none was compared."], "structure": {"cell": {"a": 12.749, "b": 3.643, "c": 8.478, "beta": 109.28}, "sites": [["Mg", "4i", 0.1446, 0, 0.4899], ["Mg", "4i", 0.1449, 0, 0.9064], ["Au", "4i", 0.2422, 0, 0.2437], ["Ga", "4i", 0.42, 0, 0.8457], ["Ga", "4i", 0.4593, 0, 0.3445]], "relaxed_in": "r²SCAN", "before_relaxation": {"source": "a calculated one from the Alexandria database", "space_group": "C2/m", "cell": {"a": 12.819, "b": 3.809, "c": 8.434, "beta": 109.16}, "sites": [["Mg", "4i", 0.1437, 0, 0.4929], ["Mg", "4i", 0.1455, 0, 0.902], ["Au", "4i", 0.2424, 0, 0.2438], ["Ga", "4i", 0.4148, 0, 0.8451], ["Ga", "4i", 0.4602, 0, 0.3434]]}}, "values": {"formation_energy_eV_per_atom": -0.319, "energy_above_hull_meV_per_atom": 22, "cohesive_energy_eV_per_atom": 2.82, "band_gap_eV": 0.0, "states_at_fermi_level_per_eV_per_atom": 0.29, "unenhanced_sommerfeld_coefficient_mJ_per_K2_per_mol_of_atoms": 0.68, "density_g_per_cm3": 6.88, "volume_Å3_per_atom": 18.58, "magnetic_order": "none", "formation_energy_with_spin_orbit_eV_per_atom": -0.332, "band_gap_with_spin_orbit_eV": 0.0, "states_at_fermi_level_with_spin_orbit_per_eV_per_atom": 0.29, "dimensions_of_bonding": 3, "is_polar": false, "nearest_neighbours_Å": {"Ga–Ga": 2.49, "Au–Ga": 2.61, "Mg–Au": 2.72}, "neighbours": {"Mg1": "3 Au (1 at 2.76 and 2 at 2.89 Å), 6 Ga (2 at 2.88, 2 at 2.91 and 2 at 3.25 Å) and 2 Mg at 3.20 Å", "Mg2": "3 Au (1 at 2.72 and 2 at 2.87 Å), 6 Ga (2 at 2.78, 2 at 3.09 and 2 at 3.29 Å) and 2 Mg at 3.20 Å", "Au": "3 Ga (1 at 2.61 and 2 at 2.67 Å) and 6 Mg at 2.72 to 2.89 Å", "Ga1": "2 Ga at 2.57 and 2.74 Å, 2 Au at 2.67 Å and 6 Mg (2 at 3.09, 2 at 3.25 and 2 at 3.29 Å)", "Ga2": "2 Ga at 2.49 and 2.57 Å, 1 Au at 2.61 Å and 6 Mg (2 at 2.78, 2 at 2.88 and 2 at 2.91 Å)"}, "shortest_distances_of_other_pairs_Å": {"Au–Au": 3.64}, "lowest_mixture_of_other_formulas": [{"formula": "MgGa2", "space_group": "P6_3/mmc", "share_of_atoms": 0.429, "formation_energy_eV_per_atom": -0.149, "structure_is_from": "the Materials Project"}, {"formula": "MgAuGa", "space_group": "P-62m", "share_of_atoms": 0.343, "formation_energy_eV_per_atom": -0.447, "structure_is_from": "the Materials Project"}, {"formula": "Mg5Au3", "space_group": "I4/mcm", "share_of_atoms": 0.229, "formation_energy_eV_per_atom": -0.542, "structure_is_from": "Alexandria"}], "energy_above_that_mixture_meV_per_atom": 22}, "notes_on_the_results": {"notes": ["The relaxed crystal is itself among the listed phases, one from Alexandria.", "No moments survive from a start with parallel spins."]}, "run_times": {"relaxation_and_ground_state": ["The learned potential PET-MAD, first guess at the structure, which DFT may not use (10 atoms): 12 s on 4 vCPUs (Intel Xeon).", "Our DFT code, r²SCAN single point, 2 runs (10 atoms): 12 s (200 k-points, light settings) and 15 s (60 k-points, spin-polarised) on 4 vCPUs (AMD EPYC).", "Our DFT code, r²SCAN single point, 2 runs (10 atoms): 7 s (200 k-points, spin-polarised, light settings) and 12 s (480 k-points) on 16 vCPUs (AMD EPYC).", "Our DFT code, r²SCAN relaxation, 2 runs (10 atoms): 14 s (480 k-points, 5 steps) and 15 s (225 k-points, 7 steps) on 16 vCPUs (AMD EPYC).", "Our DFT code, r²SCAN single point with band energies (10 atoms, 288 k-points, bands at 314 k-points): 11 s on 16 vCPUs (AMD EPYC).", "Our DFT code, r²SCAN single point with density of states (10 atoms, 135 k-points, 1,080-point k-mesh for the density of states): 12 s on 16 vCPUs (AMD EPYC).", "Our DFT code, r²SCAN+SOC single point with density of states (10 atoms, 135 k-points, 1,080-point k-mesh for the density of states): 42 s on 16 vCPUs (AMD EPYC).", "Together these used 33 vCPU-minutes."]}}